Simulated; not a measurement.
{"formula": "Y2IrZn16", "space_group": "R3m", "property": "relaxed structure and formation energy", "method": {"name": "r²SCAN", "program": "dft", "known_error": "On alloys and other crystals with few anions or none in our tests, it missed measured formation enthalpies by 0.05 eV per atom and volumes by 1.5% on average. Its competing phases and elements may have used any of our builds. Put on one zero, their energies agreed within 0.13 meV per atom in nine of ten, but about one magnetic run in fifty ended in another state."}, "notes": ["A learned potential took the relaxation's first steps, and DFT finished it. No distortion of lower symmetry was looked for, except any that an order of spins or orbitals brings, so the crystal may be unstable against one.", "The values with spin–orbit coupling rest on a further run, with no atom moved. All the others leave it out.", "The hull is built from a list of measured and predicted phases of these elements, in the same method. Most of those were relaxed by a learned potential and then loosely by DFT, which in a few left the potential's cell as it was.", "In our tests the cohesive energies of 22 transition metals missed by 0.4 eV per atom on average, and a compound carries its elements' errors in proportion.", "The states at the Fermi level are averaged over about 0.1 eV.", "A label such as Y1 counts that element's sites, in the structure's order.", "The formation energy is relative to hcp Y (ferromagnetic in r²SCAN, unlike the real metal; the moments lower that metal by about 40 meV per Y atom), fcc Ir and hcp Zn.", "Our list of phases has no other structure of this formula, so none was compared."], "structure": {"cell": {"a": 8.854, "c": 12.953}, "sites": [["Y", "3a", 0, 0, 0], ["Y", "3a", 0, 0, 0.3319], ["Ir", "3a", 0, 0, 0.5609], ["Zn", "3a", 0, 0, 0.762], ["Zn", "9b", 0.1642, 0.8358, 0.4931], ["Zn", "9b", 0.1653, 0.8347, 0.1457], ["Zn", "9b", 0.1721, 0.8279, 0.8432], ["Zn", "18c", 0.0455, 0.3784, 0.3256]], "relaxed_in": "r²SCAN", "before_relaxation": {"source": "a calculated one from the Alexandria database", "space_group": "R3m", "cell": {"a": 8.962, "c": 13.146}, "sites": [["Y", "3a", 0, 0, 0], ["Y", "3a", 0, 0, 0.3334], ["Ir", "3a", 0, 0, 0.561], ["Zn", "3a", 0, 0, 0.7628], ["Zn", "9b", 0.1637, 0.8363, 0.4931], ["Zn", "9b", 0.1651, 0.8349, 0.1446], ["Zn", "9b", 0.1728, 0.8272, 0.8441], ["Zn", "18c", 0.0445, 0.3774, 0.3257]]}}, "values": {"formation_energy_eV_per_atom": -0.306, "energy_above_hull_meV_per_atom": 14, "cohesive_energy_eV_per_atom": 2.35, "band_gap_eV": 0.0, "states_at_fermi_level_per_eV_per_atom": 0.4, "unenhanced_sommerfeld_coefficient_mJ_per_K2_per_mol_of_atoms": 0.93, "density_g_per_cm3": 8.02, "volume_Å3_per_atom": 15.43, "magnetic_order": "none", "formation_energy_with_spin_orbit_eV_per_atom": -0.305, "band_gap_with_spin_orbit_eV": 0.0, "states_at_fermi_level_with_spin_orbit_per_eV_per_atom": 0.39, "dimensions_of_bonding": 3, "is_polar": true, "nearest_neighbours_Å": {"Zn–Zn": 2.52, "Ir–Zn": 2.6, "Y–Ir": 2.97, "Y–Zn": 3.08}, "neighbours": {"Y1": "19 Zn at 3.08 to 3.43 Å", "Y2": "1 Ir at 2.97 Å and 18 Zn at 3.17 to 3.50 Å", "Ir": "13 Zn at 2.60 to 2.85 Å and 1 Y at 2.97 Å", "Zn1": "1 Ir at 2.60 Å, 12 Zn (3 at 2.72, 3 at 2.84 and 6 at 2.88 Å) and 1 Y at 3.08 Å", "Zn2": "9 Zn at 2.52 to 2.72 Å, 1 Ir at 2.67 Å and 2 Y at 3.27 and 3.43 Å [icosahedron]", "Zn3": "8 Zn at 2.54 to 2.73 Å, 1 Ir at 2.79 Å and 3 Y (1 at 3.16, 1 at 3.21 and 1 at 3.50 Å)", "Zn4": "9 Zn at 2.54 to 2.84 Å and 3 Y (1 at 3.19, 1 at 3.33 and 1 at 3.37 Å) [distorted icosahedron]", "Zn5": "9 Zn at 2.52 to 2.88 Å, 1 Ir at 2.85 Å and 2 Y at 3.17 Å [distorted icosahedron]"}, "lowest_mixture_of_other_formulas": [{"formula": "Y2Zn17", "space_group": "R-3m", "share_of_atoms": 0.585, "formation_energy_eV_per_atom": -0.283, "structure_is_from": "the Materials Project"}, {"formula": "YIrZn4", "space_group": "F-43m", "share_of_atoms": 0.208, "formation_energy_eV_per_atom": -0.487, "structure_is_from": "Alexandria"}, {"formula": "YIr2Zn20", "space_group": "Fd-3m", "share_of_atoms": 0.207, "formation_energy_eV_per_atom": -0.255, "structure_is_by_analogy": true}], "energy_above_that_mixture_meV_per_atom": 14}, "notes_on_the_results": {"notes": ["The relaxed crystal is itself among the listed phases, one from Alexandria.", "No lower state came from starting with parallel spins."]}, "run_times": {"relaxation_and_ground_state": ["The learned potential PET-MAD, first guess at the structure, which DFT may not use (19 atoms): 15 s on 4 vCPUs (AMD EPYC).", "r²SCAN single point, 2 runs (19 atoms): 33 s (112 k-points, light settings) and 36 s (32 k-points, spin-polarised) on 4 vCPUs (Intel Xeon).", "r²SCAN single point, 3 runs (19 atoms): from 24 s to 32 s (both of those: 112 k-points, spin-polarised, light settings) on 16 vCPUs (Intel Xeon), summing to 84 s.", "r²SCAN relaxation (19 atoms, 175 k-points, 5 steps): 34 s on 16 vCPUs (Intel Xeon).", "r²SCAN single point with band energies (19 atoms, 175 k-points, bands at 98 k-points): 81 s on 16 vCPUs (Intel Xeon).", "r²SCAN single point with density of states (19 atoms, 80 k-points, 640-point k-mesh for the density of states): 19 s on 16 vCPUs (Intel Xeon).", "r²SCAN+SOC single point with density of states (19 atoms, 80 k-points, 640-point k-mesh for the density of states): 2.0 min on 16 vCPUs (Intel Xeon).", "Together these used 95 vCPU-minutes."]}}